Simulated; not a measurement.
{"property": "capture of carriers at a defect's level", "host": "zinc-blende GaAs", "formula": "GaAs", "space_group": "F-43m", "defect": "Sn on a site of Ga next to Te on a site of As", "symbol": "Sn_Ga–Te_As", "level": "(+1/0)", "series": ["Capture at the levels of Sn_Ga–Te_As in zinc-blende GaAs", "Capture at the (+1/0) level of Sn_Ga in zinc-blende GaAs, alone and with a neighbouring defect", "Capture at the (+1/0) level of Te_As in zinc-blende GaAs, alone and with a neighbouring defect"], "method": "Every value is calculated by DFT, and not measured, in our plane-wave PAW DFT code. Each is under its method's name: the screened hybrid HSE06; DD-r²SCAN, which is r²SCAN with a share of 1/ε∞ = 0.086 of unscreened exact exchange; the middle-range hybrid HISS; or plain r²SCAN, whose gap is too narrow. The cell has 216 sites, on r²SCAN's lattice, with one mean-value k-point and smooth cutoffs centred on 300 eV (HSE06 and HISS) and 360 eV (DD-r²SCAN and r²SCAN). The defect's runs and the band edges take large frozen cores for As. Each charge's start came from a search of many sites, shapes and spins in r²SCAN and HSE06, on an earlier build. HSE06 relaxed those starts. To find two states that a downhill path joins, one charge's structure is then given the other charge and relaxed. Each method relaxed both states at those spins, and followed each along the line through the minima, with closed shells kept unpolarised. Lower electronic states were searched for at both minima's structures, and not at the other points. The points take a looser SCF tolerance than the default, which moved a test's energy by under 0.2 meV. Where the carrier leaves its orbital on the defect, the difference of the two curves is extended as a straight line. Levels have Kumagai and Oba's correction (Phys. Rev. B 89, 195205), and count from that method's own band edges. The ions beyond the cell are added, as a second vibration that a point charge displaces, to the relaxation energies, Huang–Rhys factors, light, barriers and cross-sections. Cross-sections follow Alkauskas, Yan and Van de Walle (Phys. Rev. B 90, 075202), on each method's anharmonic curves. All take HSE06's electron–phonon coupling with the bands within 26 meV of the edge, uncorrected for the cell's charge, and a point charge's Sommerfeld factor at HSE06's harmonic mean mass. That analysis is by our own code. There is no spin–orbit coupling, dispersion term, vibrational entropy or narrowing of the gap by vibrations.", "lab_check": {"result": "This kind missed most of the marks that were set before it was compared with measurements. Only its levels passed. The figures are HSE06's, mostly for Si, Ge and GaN, and no gate oxide or silicon nitride was checked.", "levels": "Passed in HSE06 and DD-r²SCAN, and missed in the other two. 55 of 57 were found, and missed by 0.13 eV on average (10% of the gap), and by up to 0.67. DD-r²SCAN's missed by 0.13, HISS's by 0.18 and r²SCAN's by 0.28. Differences within a host missed by 0.14 eV, which is 90% of their mean size, though those over 0.2 eV had the right sign in 93% of pairs. The only three in oxides (Ga₂O₃ and ZnO) were all about 0.4 eV too shallow (34 to 71% of their depth). HSE06's gaps of GaN and AlN are 8% too narrow, and the other hybrids' 5 to 16% too wide. Oxides' gaps may be further off.", "relaxation_energies": "Missed. 20 were too large by 0.17 eV on average (53% of the measured mean), as an offset and not a factor, and the other hybrids' were larger still. In GaN about 0.07 eV of that comes from how the measured ones are defined. Changes within a host were good to 28%, and those over 0.1 eV had the right sign in 96% of pairs. Ten phonon energies were 37% too low, largely as they leave out the ions beyond the cell.", "light": "Missed. All 16 energies were too low, by 0.45 eV on average (17%; DD-r²SCAN's missed by 12% and HISS's by 11%) and by up to 1.3 in ZnO, though changes over 0.2 eV within a host all had the right sign. Ten widths in GaN were within 11% on average, but their order was unreliable.", "cross_sections": "Missed badly. 30 of 44 got a value. The 16 that release under three times their relaxation energy were off by a median factor of 10, and by up to 10⁵. The other 14 were off by a median factor of about 6,000, and by up to 10¹⁰ or more, nearly all too low, as were all 7 at attractive centres.", "barriers": "Missed. The cross-sections' own had a value for only 11, which missed by 0.02 eV on average, or as much as their size. Of the 16 classical barriers on the curves, 8 were under 0.1 eV, and the rest were 0.12 to 2.3 eV. So a high barrier or a small cross-section here doesn't show that the real capture is slow."}, "known_error": "A random sample, of 69 levels of 25 defects, was repeated in HSE06 in a cell about twice as large, at one k-point. In gaps over 2 eV the levels moved by 0.3% of the gap on average, the relaxation energies by 1.5% of their mean and the barriers by 5% of theirs. In narrower gaps those were 1.3%, 7% and 27%, the last mostly in a few cases. Cross-sections typically moved under twofold, but at worst by over 10⁵ (in Ge). By the later, fuller set of those repeats, about one in nine distances between the minima, and one in seven Huang–Rhys factors, moved by 10% or more. Searching 26 crossings in all coordinates changed their barriers by about 20% of their mean, and lowered 5 by over 0.1 eV. In a small cell, VASP's HSE06 repeated 172 sums of the two relaxation energies to 0.3% of their mean in the wider gaps, and to 0.5% in the narrower. In one more it ended in another electronic state, and was 55% higher. A barrier that rests on an extended curve is rough. Searching 61 defects again, with three times the random moves, found a lower state at 7 of their 183 stable charges (4%).", "definitions": "Q is the mass-weighted distance along the straight line from the higher charge's minimum (x = 0) to the lower's (x = 1). A charge's relaxation energy is its energy at the other's structure above its own minimum. Its phonon energy is from the cell's curvature along Q about that minimum, and its Huang–Rhys factor counts the phonons in its relaxation. A barrier on the curves is the least classical energy at which the two states meet, with the carrier at its band's edge. Tunnelling or a crossing off the line can make a real activation energy far lower, and a repulsive centre's field adds to it. Marcus's is (released − λ)²/4λ, for the mean relaxation energy λ, where the two are within twofold. A capture is inverted if it releases more than the final charge's relaxation energy. Light's energies are vertical ones, between the level and that band's edge. They're given where they lie in the gap and both charges keep the carrier on the defect, and don't show that it glows. A width is at half height, for a Gaussian. It takes one vibration along the line for all those in the cell, and so is narrower than they would give wherever soft and stiff ones both take part. A cross-section is for direct capture by many phonons alone, into one final structure, and is the coefficient over √(3kT/m), with the density-of-states mass. It leaves out capture through excited or hydrogen-like states, other vibrations, Auger capture and light, so a real one can be far larger. The carrier is taken to be in its band, though many oxides trap holes by themselves. A host's atom between the sites, with an empty site beside it, has sometimes just swung aside by about 1 Å, with its bonds whole. A small v is a vacancy.", "notes_with_values_in_HSE06_unless_they_name_another_method": ["Some of these results are doubtful; see the notes after them."], "band_gap_eV": {"HSE06": 1.35, "DD-r²SCAN": 1.35, "HISS": 1.72, "r²SCAN": 0.96}, "level_above_valence_band_eV": {"HSE06": 0.96, "DD-r²SCAN": 1.01, "HISS": 1.19, "r²SCAN": 0.79}, "distance_between_the_minima_u½Å": {"HSE06": 7.18, "DD-r²SCAN": 7.75, "HISS": 7.2, "r²SCAN": 8.64}, "longest_move_of_an_atom_Å": {"HSE06": 0.63, "DD-r²SCAN": 0.68, "HISS": 0.64, "r²SCAN": 0.76}, "part_of_each_relaxation_energy_from_ions_beyond_the_cell_eV": 0.01, "states": [{"charge": 1, "net_spin_μB": 1, "structure_in_HSE06": "One Sn lies 0.73 Å from a 4-fold site of Ga, with 3 As at 2.60 Å and 1 Te at 3.03 Å. One Te lies on a 4-fold site of As, with 3 Ga at 2.68 Å and 1 Sn at 3.03 Å. Those two atoms are 3.03 Å apart.", "relaxation_energy_eV": {"HSE06": 0.4, "DD-r²SCAN": 0.43, "HISS": 0.44, "r²SCAN": 0.42}, "phonon_energy_meV": {"HSE06": 7, "DD-r²SCAN": 7, "HISS": 7, "r²SCAN": 7}, "Huang_Rhys_factor": {"HSE06": 56.0, "DD-r²SCAN": 58.0, "HISS": 61.0, "r²SCAN": 56.0}}, {"charge": 0, "net_spin_μB": 0, "structure_in_HSE06": "One Sn lies between the sites, with 3 As at 2.62 Å and 3 Ga at 3.09 Å. One Te lies on a 4-fold site of As, with 3 Ga at 2.64 Å. A 4-fold site of Ga is empty, 1.36 Å from the Sn and 2.22 Å from the Te. Those two atoms are 3.59 Å apart.", "relaxation_is_a_rough_one_from_an_extended_curve_in": "HSE06, DD-r²SCAN, HISS and r²SCAN", "relaxation_energy_eV": {"HSE06": 0.51, "DD-r²SCAN": 0.55, "HISS": 0.57, "r²SCAN": 0.56}, "phonon_energy_meV": {"HSE06": 12, "DD-r²SCAN": 11, "HISS": 12, "r²SCAN": 11}, "Huang_Rhys_factor": {"HSE06": 43.0, "DD-r²SCAN": 47.0, "HISS": 46.0, "r²SCAN": 51.0}}], "electron_capture": {"reaction": "Sn_Ga–Te_As(+1) + e⁻ → Sn_Ga–Te_As(0)", "centre": "attractive", "energy_released_eV": {"HSE06": 0.39, "DD-r²SCAN": 0.34, "HISS": 0.52, "r²SCAN": 0.17}, "barrier_rests_on_an_extended_curve_in": "DD-r²SCAN and HISS", "barrier_on_the_curves_eV": {"HSE06": 0.01, "DD-r²SCAN": 0.02, "HISS": 0.0, "r²SCAN": 0.07}, "Marcus's_barrier_eV": {"HSE06": 0.0, "DD-r²SCAN": 0.01, "HISS": 0.0, "r²SCAN": 0.05}, "absorbed_light_that_frees_the_carrier_eV": {"HSE06": 0.79, "DD-r²SCAN": 0.77, "HISS": 0.96, "r²SCAN": 0.58}, "direct_multiphonon_cross_section_at_300_K_cm²": {"HSE06": 4.1e-14, "DD-r²SCAN": 2.5e-14, "HISS": 6.4e-14, "r²SCAN": 2.9e-15}, "its_range_among_the_hybrids_in_decades": 0.4, "in_HSE06": {"coupling_eV_per_u½Å": 0.014, "coupling_taken_at": "Sn_Ga–Te_As(0)", "Sommerfeld_factor_at_300_K": 3.2, "coefficient_at_300_K_cm³_per_s": 2e-06, "cross_section_cm²": {"150 K": 8e-14, "450 K": 2.7e-14}, "its_activation_energy_near_300_K_eV": -0.03}}, "hole_capture": {"reaction": "Sn_Ga–Te_As(0) + h⁺ → Sn_Ga–Te_As(+1)", "centre": "neutral", "energy_released_eV": {"HSE06": 0.96, "DD-r²SCAN": 1.01, "HISS": 1.19, "r²SCAN": 0.79}, "barrier_on_the_curves_eV": {"HSE06": 0.76, "DD-r²SCAN": 0.83, "HISS": 1.45, "r²SCAN": 0.27}, "Marcus's_barrier_eV": {"HSE06": 0.14, "DD-r²SCAN": 0.14, "HISS": 0.23, "r²SCAN": 0.05}, "emitted_light_eV": {"HSE06": 0.56, "DD-r²SCAN": 0.58, "HISS": 0.75, "r²SCAN": 0.37}, "its_width_at_0_K_eV": {"HSE06": 0.13, "DD-r²SCAN": 0.13, "HISS": 0.14, "r²SCAN": 0.13}, "direct_multiphonon_cross_section_at_300_K_cm²": {"HSE06": 1.4e-22, "DD-r²SCAN": 5.5e-23, "HISS": "under 1e-24", "r²SCAN": 1.9e-18}, "in_HSE06": {"coupling_eV_per_u½Å": 0.0075, "coupling_taken_at": "Sn_Ga–Te_As(0)", "Sommerfeld_factor_at_300_K": 1.0, "coefficient_at_300_K_cm³_per_s": 2.2e-15, "cross_section_cm²": {"150 K": "under 1e-24", "450 K": 5.9e-21}, "its_activation_energy_near_300_K_eV": 0.24}}, "agreement_between_methods": {"the_level_lies": {"in the gap's upper half": "HSE06, DD-r²SCAN, HISS and r²SCAN"}, "the_lower_barrier_on_the_curves_is": {"the electron's": "HSE06, DD-r²SCAN, HISS and r²SCAN"}, "the_electron's_capture_is": {"not inverted": "HSE06, DD-r²SCAN, HISS and r²SCAN"}, "the_hole's_capture_is": {"inverted": "HSE06, DD-r²SCAN, HISS and r²SCAN"}, "range_of_λ_among_the_hybrids_as_percent_of_its_mean": 10}, "atoms_in_HSE06": {"orbital_that_takes_the_carrier": "By Löwdin's projections at x = 0.5 and one k-point, which can make like atoms differ, it has 32% on Sn1 (mostly p), 9% on As2 (mostly p), 9% on As1 (mostly p) and 9% on As3 (mostly p), and 11% on the half of the atoms that is furthest from the defect.", "bonds_and_near_distances_that_change_most_Å_from_+1_to_0": ["Sn1–Te1 3.032 → 3.587", "Ga4–Sn1 3.511 → 3.086", "Ga5–Sn1 3.511 → 3.087", "Ga6–Sn1 3.511 → 3.088", "Ga1–Te1 2.682 → 2.644", "Ga3–Te1 2.682 → 2.644"], "columns": "atom | place at x = 0, in Å from the defect's middle | move to x = 1, in Å | moments at x = 0 and 1, in μB | Bader charges likewise", "nearest_atoms": ["Sn1 | 0.88 -0.88 0.88 | 0.36 -0.36 0.36 | 0.24 0.00 | 0.74 0.62", "Te1 | -0.88 0.88 -0.88 | 0.04 -0.04 0.04 | 0.00 0.00 | -0.61 -0.57", "As1 | 2.01 1.17 2.01 | -0.04 0.00 -0.04 | 0.11 0.00 | -0.78 -0.83", "As2 | -1.17 -2.01 2.01 | 0.00 0.04 -0.04 | 0.11 0.00 | -0.78 -0.83", "As3 | 2.01 -2.01 -1.17 | -0.04 0.04 0.00 | 0.11 0.00 | -0.78 -0.83", "Ga1 | -2.47 2.47 0.57 | 0.03 -0.03 -0.06 | 0.00 0.00 | 0.80 0.80", "Ga2 | -2.47 -0.57 -2.47 | 0.03 0.06 0.03 | 0.00 0.00 | 0.80 0.80", "Ga3 | 0.57 2.47 -2.47 | -0.06 -0.03 0.03 | 0.00 0.00 | 0.80 0.80", "Ga4 | 3.34 -0.43 3.34 | 0.00 0.04 0.00 | 0.02 0.00 | 0.81 0.80", "Ga5 | 0.43 -3.34 3.34 | -0.04 0.00 0.00 | 0.02 0.00 | 0.81 0.80", "Ga6 | 3.34 -3.34 0.43 | 0.00 0.00 -0.04 | 0.02 0.00 | 0.81 0.80"]}, "curves_in_HSE06": {"columns": "x | Q in u½Å | the cell's energy in eV above its own minimum, of Sn_Ga–Te_As(+1) | of Sn_Ga–Te_As(0). Brackets mark a point that the curve leaves out, as one charge's electrons are changing their state there or before it, and a dash one that wasn't obtained.", "points": ["-1.39 | -9.96 | 2.661 | –", "-1.17 | -8.38 | 1.472 | –", "-0.95 | -6.82 | 0.739 | (1.432)", "-0.47 | -3.41 | 0.090 | (0.733)", "0.00 | 0.00 | 0.000 | (0.485)", "0.17 | 1.20 | 0.009 | 0.384", "0.33 | 2.39 | 0.037 | 0.275", "0.50 | 3.59 | 0.085 | 0.170", "0.67 | 4.79 | 0.157 | 0.082", "0.83 | 5.98 | 0.255 | 0.022", "1.00 | 7.18 | 0.382 | 0.000", "1.43 | 10.24 | 0.855 | 0.170", "1.79 | 12.87 | 1.448 | 0.610", "2.19 | 15.73 | 2.290 | 1.381", "2.65 | 19.03 | 3.468 | 2.546"]}, "host_crystal": {"primitive_cell_Å": ["2.8340 -2.8341 0.0000", "-2.8340 0.0000 -2.8340", "2.8340 2.8341 0.0000"], "supercell_matrix": [[3, 6, 3], [3, 0, 3], [3, 0, -3]], "nearest_image_Å": 17, "means_over_directions_in_r²SCAN": {"optical_permittivity": 11.67, "static_permittivity": 13.6, "mean_longitudinal_optical_phonon_meV": 36}, "masses_of_one_band_and_valley_in_HSE06": {"electron": {"density_of_states": 0.061, "harmonic_mean": 0.061}, "hole": {"density_of_states": 0.58, "harmonic_mean": 0.13}}}, "notes_on_the_results": {"notes_with_values_in_HSE06_unless_they_name_another_method": ["Sn_Ga–Te_As(+1) is never the lowest charge (a negative U), by at least 0.17 eV: +2 and 0 are equal at 1.12 eV from the valence band's edge.", "In Sn_Ga–Te_As(0), Sn has left its site.", "In the search for starts this pair at +1 and 0 lay above its separated parts at every Fermi level, so there it isn't bound, and would last only while they can't move.", "In HSE06, DD-r²SCAN, HISS and r²SCAN an atom moves by over 0.6 Å, so one straight vibration describes the change only roughly.", "In this host bonds that should be equal can come out slightly unequal. "]}, "run_times": ["HSE06 relaxation and search for lower electronic states in our DFT code, 3 runs (216 atoms): 26 to 36 s each on one H100.", "HSE06 in our DFT code: both charges' relaxations, the points of both curves, and the searches for lower electronic states (216 atoms): 274 s on one H100.", "HSE06 relaxation of the perfect supercell, and band edges in the primitive cell, in our DFT code (216 atoms): 13 s on one H200.", "HSE06 electron–phonon couplings with the band edges in our DFT code (216 atoms): 174 s on one H100.", "DD-r²SCAN in our DFT code: both charges' relaxations, the points of both curves, and the searches for lower electronic states (216 atoms): 405 s on one H100.", "DD-r²SCAN relaxation of the perfect supercell, and band edges in the primitive cell, in our DFT code (216 atoms): 17 s on one H100.", "HISS in our DFT code: both charges' relaxations, the points of both curves, and the searches for lower electronic states (216 atoms): 315 s on one H100.", "HISS relaxation of the perfect supercell, and band edges in the primitive cell, in our DFT code (216 atoms): 24 s on one H100.", "r²SCAN in our DFT code: both charges' relaxations, the points of both curves, and the searches for lower electronic states (216 atoms): 2,837 s on 32 vCPUs (AMD EPYC 9755).", "r²SCAN relaxation of the perfect supercell, and band edges in the primitive cell, in our DFT code (216 atoms): 34 s on 32 vCPUs (AMD EPYC)."]}